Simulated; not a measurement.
{"series": "The Ga–Ti system: Hall coefficients", "what_changes": "the structure, and the share of Ti where the formulas differ", "about": "These values are gathered from the members' own records, and the series may have further members that aren't given here. A pair of members is compared in the methods that have both. The methods disagree on it if two put it in opposite orders, each by more than any stated margin, and it's otherwise too close to tell if one is within that margin. Signs are counted likewise. A percentage is null where the mean size is within the margin. Agreement between methods doesn't show that they're right.", "quantities": [{"quantity": "the mean weak-field Hall coefficient at 295 K, for equal mean free paths, in 1e-10 m³/C", "methods_and_checks": ["Plane-wave PAW DFT, on perfect crystals at zero pressure, some of which may really be disordered, or stable only at another pressure or temperature. The main method is r²SCAN. Every method takes the main one's 0 K lattice. The transport is semiclassical, and the scattering isn't calculated: all states are assumed to have equal paths. The mean is a third of the Hall tensor's trace, and is negative for electrons. Our Hall coefficients missed their lab check, which was fixed beforehand for equal paths. In 15 nonmagnetic compounds at room temperature, two of them silicides and none an aluminide, the main method's differed from the measured ones by a median 59%, with one sign wrong, and 5 of 14 elements' signs were wrong too. For equal times the compounds' differed by 57%, with no sign wrong. With the phonons' own scattering they differed by 39%, with no sign wrong, in the 14 that gave a value. Most of the measurements are of films or were read off figures, and three doubtful ones were left out. Other studies of three of our worst misses, which we looked for only afterwards, differ from those used by up to tenfold and lie nearer to ours, so these figures may overstate our errors up to twofold."], "members": [{"member": "TiGa3 (I4/mmm)", "note": "For a field along at least one axis, the Hall coefficient's sign depends on the scattering.", "r²SCAN": 2.22, "PBEsol": 2.19, "LAK": 2.22, "HSE06": 2.23, "r²SCAN with spin–orbit coupling": 2.21}, {"member": "Ti2Ga3 (P4/m)", "note": "In HSE06 the program warned of a possible lower state, with a gap or unpaired spins, though true metals can get that warning too. None was searched for. The mean Hall coefficient's sign depends on the scattering: r²SCAN's for equal paths is the opposite of that for equal times, and so may be wrong.", "r²SCAN": 1.53, "PBEsol": 1.16, "LAK": 1.75, "HSE06": 1.28, "r²SCAN with spin–orbit coupling": 1.53}, {"member": "TiGa (P4/mmm)", "r²SCAN": -0.334, "PBEsol": -0.1, "LAK": -0.25, "HSE06": -0.45, "r²SCAN with spin–orbit coupling": -0.335}], "agreement": {"margin": 0.05, "all methods": {"on_each_member's_sign": {"agree": 3, "disagree": 0}, "on_each_pair's_order": {"agree": 3, "disagree": 0}}, "PBEsol against r²SCAN": {"on_each_member's_sign": {"agree": 3, "disagree": 0}, "on_each_pair's_order": {"agree": 3, "disagree": 0}, "mean_difference": -0.0553, "mean_absolute_difference_as_percent_of_the_mean_size": 15.5, "mean_absolute_difference_in_changes_between_members_as_percent_of_their_mean_size": 23.6}, "LAK against r²SCAN": {"on_each_member's_sign": {"agree": 3, "disagree": 0}, "on_each_pair's_order": {"agree": 3, "disagree": 0}, "mean_difference": 0.101, "mean_absolute_difference_as_percent_of_the_mean_size": 7.4, "mean_absolute_difference_in_changes_between_members_as_percent_of_their_mean_size": 8.6}, "HSE06 against r²SCAN": {"on_each_member's_sign": {"agree": 3, "disagree": 0}, "on_each_pair's_order": {"agree": 3, "disagree": 0}, "mean_difference": -0.119, "mean_absolute_difference_as_percent_of_the_mean_size": 9.2, "mean_absolute_difference_in_changes_between_members_as_percent_of_their_mean_size": 10.2}, "r²SCAN with spin–orbit coupling against r²SCAN": {"on_each_member's_sign": {"agree": 3, "disagree": 0}, "on_each_pair's_order": {"agree": 3, "disagree": 0}, "mean_difference": -0.00367, "mean_absolute_difference_as_percent_of_the_mean_size": 0.3, "mean_absolute_difference_in_changes_between_members_as_percent_of_their_mean_size": 0.4}}}, {"quantity": "the mean weak-field Hall coefficient at 295 K, for equal relaxation times, in 1e-10 m³/C", "methods_and_checks": ["Plane-wave PAW DFT, on perfect crystals at zero pressure, some of which may really be disordered, or stable only at another pressure or temperature. The main method is r²SCAN. Every method takes the main one's 0 K lattice. The transport is semiclassical, and the scattering isn't calculated: all states are assumed to have equal times. The mean is a third of the Hall tensor's trace, and is negative for electrons. Our Hall coefficients missed their lab check, which was fixed beforehand for equal paths. In 15 nonmagnetic compounds at room temperature, two of them silicides and none an aluminide, the main method's differed from the measured ones by a median 59%, with one sign wrong, and 5 of 14 elements' signs were wrong too. For equal times the compounds' differed by 57%, with no sign wrong. With the phonons' own scattering they differed by 39%, with no sign wrong, in the 14 that gave a value. Most of the measurements are of films or were read off figures, and three doubtful ones were left out. Other studies of three of our worst misses, which we looked for only afterwards, differ from those used by up to tenfold and lie nearer to ours, so these figures may overstate our errors up to twofold."], "members": [{"member": "TiGa3 (I4/mmm)", "note": "For a field along at least one axis, the Hall coefficient's sign depends on the scattering.", "r²SCAN": -0.043, "PBEsol": -0.124, "LAK": -0.01, "HSE06": -0.007, "r²SCAN with spin–orbit coupling": -0.046}, {"member": "Ti2Ga3 (P4/m)", "note": "In HSE06 the program warned of a possible lower state, with a gap or unpaired spins, though true metals can get that warning too. None was searched for. The mean Hall coefficient's sign depends on the scattering: r²SCAN's for equal paths is the opposite of that for equal times, and so may be wrong.", "r²SCAN": -0.46, "PBEsol": -1.32, "LAK": 0.554, "HSE06": 0.08, "r²SCAN with spin–orbit coupling": -0.531}, {"member": "TiGa (P4/mmm)", "r²SCAN": -0.833, "PBEsol": -0.963, "LAK": -0.654, "HSE06": -0.633, "r²SCAN with spin–orbit coupling": -0.832}], "agreement": {"margin": 0.05, "all methods": {"on_each_member's_sign": {"agree": 1, "disagree": 1, "too_close_to_tell": 1}, "on_each_pair's_order": {"agree": 1, "disagree": 2}}, "PBEsol against r²SCAN": {"on_each_member's_sign": {"agree": 2, "disagree": 0, "too_close_to_tell": 1}, "on_each_pair's_order": {"agree": 2, "disagree": 1}, "mean_difference": -0.357, "mean_absolute_difference_as_percent_of_the_mean_size": 80.2, "mean_absolute_difference_in_changes_between_members_as_percent_of_their_mean_size": 98.6}, "LAK against r²SCAN": {"on_each_member's_sign": {"agree": 1, "disagree": 1, "too_close_to_tell": 1}, "on_each_pair's_order": {"agree": 2, "disagree": 1}, "mean_difference": 0.409, "mean_absolute_difference_as_percent_of_the_mean_size": 91.8, "mean_absolute_difference_in_changes_between_members_as_percent_of_their_mean_size": 124.2}, "HSE06 against r²SCAN": {"on_each_member's_sign": {"agree": 1, "disagree": 1, "too_close_to_tell": 1}, "on_each_pair's_order": {"agree": 2, "disagree": 1}, "mean_difference": 0.259, "mean_absolute_difference_as_percent_of_the_mean_size": 58.1, "mean_absolute_difference_in_changes_between_members_as_percent_of_their_mean_size": 63.8}, "r²SCAN with spin–orbit coupling against r²SCAN": {"on_each_member's_sign": {"agree": 2, "disagree": 0, "too_close_to_tell": 1}, "on_each_pair's_order": {"agree": 3, "disagree": 0}, "mean_difference": -0.0243, "mean_absolute_difference_as_percent_of_the_mean_size": 5.6, "mean_absolute_difference_in_changes_between_members_as_percent_of_their_mean_size": 9.1}}}, {"quantity": "the mean weak-field Hall coefficient at 295 K, for the phonons' own scattering, in 1e-10 m³/C", "methods_and_checks": ["Plane-wave PAW DFT, on perfect crystals at zero pressure, some of which may really be disordered, or stable only at another pressure or temperature. The main method is r²SCAN. The linearised Boltzmann equation was solved at 295 K, at each functional's own 0 K lattice and without spin–orbit coupling, with harmonic phonons and their couplings from density-functional perturbation theory. It leaves out thermal expansion, anharmonicity, defects and all other scattering. The mean is a third of the Hall tensor's trace, and is negative for electrons. Our Hall coefficients missed their lab check, which was fixed beforehand for equal paths. In 15 nonmagnetic compounds at room temperature, two of them silicides and none an aluminide, the main method's differed from the measured ones by a median 59%, with one sign wrong, and 5 of 14 elements' signs were wrong too. For equal times the compounds' differed by 57%, with no sign wrong. With the phonons' own scattering they differed by 39%, with no sign wrong, in the 14 that gave a value. Most of the measurements are of films or were read off figures, and three doubtful ones were left out. Other studies of three of our worst misses, which we looked for only afterwards, differ from those used by up to tenfold and lie nearer to ours, so these figures may overstate our errors up to twofold."], "members": [{"member": "TiGa3 (I4/mmm)", "r²SCAN": 0.518, "PBEsol": 0.422, "RPBE": 0.454}, {"member": "TiGa (P4/mmm)", "r²SCAN": -0.796, "PBEsol": -0.39, "RPBE": -0.736}], "agreement": {"margin": 0.05, "all methods": {"on_each_member's_sign": {"agree": 2, "disagree": 0}, "on_each_pair's_order": {"agree": 1, "disagree": 0}}, "PBEsol against r²SCAN": {"on_each_member's_sign": {"agree": 2, "disagree": 0}, "on_each_pair's_order": {"agree": 1, "disagree": 0}, "mean_difference": 0.155, "mean_absolute_difference_as_percent_of_the_mean_size": 38.2, "mean_absolute_difference_in_changes_between_members_as_percent_of_their_mean_size": 38.2}, "RPBE against r²SCAN": {"on_each_member's_sign": {"agree": 2, "disagree": 0}, "on_each_pair's_order": {"agree": 1, "disagree": 0}, "mean_difference": -0.002, "mean_absolute_difference_as_percent_of_the_mean_size": 9.4, "mean_absolute_difference_in_changes_between_members_as_percent_of_their_mean_size": 9.4}}}, {"quantity": "the transverse magnetoresistance at 295 K, in 10 T and for a path of 10 nm, in %", "methods_and_checks": ["Plane-wave PAW DFT, on perfect crystals at zero pressure, some of which may really be disordered, or stable only at another pressure or temperature. The main method is r²SCAN. Every method takes the main one's 0 K lattice. The transport is semiclassical, and the scattering isn't calculated: all states are assumed to have equal paths. It's a mean over three axes at right angles, and has no lab check."], "members": [{"member": "TiGa3 (I4/mmm)", "r²SCAN": 0.53, "PBEsol": 0.54, "LAK": 0.51, "HSE06": 0.52, "r²SCAN with spin–orbit coupling": 0.52}, {"member": "Ti2Ga3 (P4/m)", "note": "In HSE06 the program warned of a possible lower state, with a gap or unpaired spins, though true metals can get that warning too. None was searched for.", "r²SCAN": 2.0, "PBEsol": 2.2, "LAK": 1.9, "HSE06": 1.7, "r²SCAN with spin–orbit coupling": 1.9}, {"member": "TiGa (P4/mmm)", "r²SCAN": 0.51, "PBEsol": 0.57, "LAK": 0.47, "HSE06": 0.45, "r²SCAN with spin–orbit coupling": 0.51}], "agreement": {"margin": 0.01, "all methods": {"on_each_member's_sign": {"agree": 3, "disagree": 0}, "on_each_pair's_order": {"agree": 2, "disagree": 1}}, "PBEsol against r²SCAN": {"on_each_member's_sign": {"agree": 3, "disagree": 0}, "on_each_pair's_order": {"agree": 2, "disagree": 1}, "mean_difference": 0.09, "mean_absolute_difference_as_percent_of_the_mean_size": 8.9, "mean_absolute_difference_in_changes_between_members_as_percent_of_their_mean_size": 12.8}, "LAK against r²SCAN": {"on_each_member's_sign": {"agree": 3, "disagree": 0}, "on_each_pair's_order": {"agree": 3, "disagree": 0}, "mean_difference": -0.0533, "mean_absolute_difference_as_percent_of_the_mean_size": 5.3, "mean_absolute_difference_in_changes_between_members_as_percent_of_their_mean_size": 5.4}, "HSE06 against r²SCAN": {"on_each_member's_sign": {"agree": 3, "disagree": 0}, "on_each_pair's_order": {"agree": 3, "disagree": 0}, "mean_difference": -0.123, "mean_absolute_difference_as_percent_of_the_mean_size": 12.2, "mean_absolute_difference_in_changes_between_members_as_percent_of_their_mean_size": 19.5}, "r²SCAN with spin–orbit coupling against r²SCAN": {"on_each_member's_sign": {"agree": 3, "disagree": 0}, "on_each_pair's_order": {"agree": 2, "disagree": 0, "too_close_to_tell": 1}, "mean_difference": -0.0367, "mean_absolute_difference_as_percent_of_the_mean_size": 3.6, "mean_absolute_difference_in_changes_between_members_as_percent_of_their_mean_size": 6.7}}}]}